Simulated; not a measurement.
{"material": "amorphous Ge₂₃Sb₁₈Se₅₉", "nominal_atomic_percent": {"Ge": 23.0, "Sb": 18.0, "Se": 59.0}, "how_its_cells_were_made": "A learned potential (a NEP) cooled 6 melts of about 100 atoms (starting temperature 1200 K) at 0.7 K/ps, under 0.3 GPa, and another, PET-MAD, annealed them. VASP, in r²SCAN+rVV10 without spin, then relaxed each glass's atoms and volume at 0 K. The melts were cooled under a load, which was chosen to bring six trial glasses near their measured densities. So fast a quench leaves more disorder than a real glass has, and the composition may really crystallise or unmix.", "cells": 6, "density": {"method": "The volume that VASP's r²SCAN+rVV10 gave after the learned potential's quench.", "known_error": "It was about 4% under the measured density in 32 chalcogenide glasses and films.", "g_per_cm3": 4.8}, "thermal_conductivity": {"method": "Calculated by the harmonic theory of Allen and Feldman, in r²SCAN+rVV10 without spin, by our plane-wave PAW DFT code. That relaxed each cell's atoms again at its volume, to 0.003 eV/Å, and found its force constants by perturbation theory, at 300 eV and Γ. They were interpolated to 4×4×4 wavevectors, with the long-ranged forces of the Born charges. Those forces are left out in cell 6, where the filled and empty levels at that k-point, which may be a defect's, lie within 0.5 eV, and the levels there are smeared by 0.05 eV. A mode's diffusivity sums its couplings to the others by the heat flux, and we gave that sum's delta function a Gaussian's standard deviation of 0.37 to 0.38 meV, which is four spacings of the lower half of the modes. The modes have Bose–Einstein statistics, and the structure is frozen at every temperature. Anharmonicity, the long free paths of sound waves, any electrons' heat and a film's interfaces are left out.", "known_error": "It usually reads low, and it failed its check on changes. For about 35 chalcogenide glasses and films at room temperature, it gave a median of about 0.75 of the measured value, and 0.6 to 1.15 for eight in ten. Most bulk selenides read about 0.7, as did Ge₂Sb₂Te₅, the best-measured film, while one laboratory's films and two Te-rich glasses mostly read high. It followed the changes among bulk Ge–Ga–Se glasses, but among like tellurides it did worse than assuming none. Other temperatures are unchecked, and many such glasses soften or crystallise below 600 K.", "numerical_tests": "In tests on about ten chalcogenide cells, another k-point moved the value at 300 K by up to 4%, and the recommended 500 eV by about 1% at most. Leaving out the Born charges' forces lowered it by 2 to 6%. VASP's force constants, with our own sum, gave 7% more in one cell. Twice the atoms moved GeSe₂'s by −1 ± 3%.", "cautions": ["Some of these results are doubtful; see the notes after them."], "at_300_k_w_per_m_k": 0.159, "its_standard_error_over_the_cells": 0.004, "by_cell_at_300_k_w_per_m_k": {"1": 0.169, "2": 0.158, "3": 0.151, "4": 0.175, "5": 0.153, "6": 0.147}, "thermal_diffusivity_at_300_k_mm2_per_s": 0.118, "by_temperature_w_per_m_k": {"100 K": 0.143, "150 K": 0.152, "200 K": 0.156, "250 K": 0.158, "300 K": 0.159, "400 K": 0.16, "500 K": 0.161, "600 K": 0.161}, "notes_on_the_results": {"cautions": ["In cell 5, some interpolated modes away from Γ are imaginary, and are left out."]}}, "minimum_thermal_conductivity": {"method": "Cahill and Pohl's formula, for comparison, with the speeds of sound from Voigt's averages of VASP's r²SCAN+rVV10 elastic constants. For those a learned potential proposed how the ions follow a strain.", "known_error": "It reads high. For about 35 chalcogenides, the value at 300 K was a median 1.3 times the measured one, and 1.1 to 2.1 for eight in ten. Such cells' Young's moduli average about 14% under the measured ones, so the speeds are probably a little low.", "longitudinal_and_transverse_speeds_km_per_s": [2.38, 1.32], "at_300_k_w_per_m_k": 0.29, "at_high_temperature_w_per_m_k": 0.29}, "thermodynamics": {"method": "Our harmonic sums over the same r²SCAN+rVV10 modes of our DFT code, at constant volume.", "known_error": "They weren't checked against measurements. They leave out anharmonicity, expansion, the glass transition and the configurational entropy.", "heat_capacity_j_per_g_k": {"100 K": 0.211, "150 K": 0.247, "200 K": 0.265, "250 K": 0.274, "300 K": 0.28, "400 K": 0.285, "500 K": 0.288, "600 K": 0.289}, "vibrational_entropy_at_300_k_j_per_k_and_mole_of_atoms": 42.1, "zero_point_energy_mev_per_atom": 25.1}, "vibrations": {"method": "Our sums over the same harmonic r²SCAN+rVV10 modes and Allen–Feldman diffusivities of our DFT code, with the cells pooled. A participation ratio is 1 where all atoms share a mode's energy equally.", "known_error": "They weren't checked against measurements. In four cells of various glasses, VASP's wavenumbers agreed within about 5 cm⁻¹ (root mean square). So small a cell describes the lowest band poorly, and overstates a localised mode's participation ratio.", "columns": ["per cent of the modes", "their mean diffusivity in mm²/s", "per cent of the conductivity at 300 K", "their mean participation ratio at Γ", "per cent of the infrared intensity at Γ, by the Born charges of cells 1, 2, 3, 4 and 5"], "by_wavenumber_per_cm": {"0 to 20": [2.2, 0.509, 9.9, 0.33, 0.4], "20 to 40": [8.4, 0.302, 22.4, 0.47, 2.1], "40 to 60": [10.9, 0.212, 20.3, 0.47, 2.8], "60 to 80": [11.7, 0.161, 16.5, 0.46, 4.6], "80 to 100": [10.7, 0.12, 11.1, 0.43, 6.0], "100 to 120": [8.4, 0.088, 6.4, 0.35, 6.1], "120 to 140": [5.0, 0.057, 2.4, 0.24, 6.3], "140 to 160": [4.2, 0.044, 1.6, 0.13, 8.9], "160 to 180": [5.3, 0.039, 1.7, 0.14, 12.6], "180 to 200": [8.0, 0.047, 3.1, 0.22, 12.0], "200 to 220": [7.6, 0.034, 2.1, 0.18, 9.3], "220 to 240": [3.9, 0.018, 0.6, 0.09, 5.4], "240 to 260": [3.3, 0.019, 0.5, 0.08, 6.6], "260 to 280": [4.2, 0.021, 0.7, 0.09, 7.7], "280 to 300": [4.4, 0.016, 0.5, 0.08, 6.2], "300 to 320": [1.6, 0.011, 0.1, 0.05, 2.6], "320 to 340": [0.2, 0.004, 0.0, 0.03, 0.4]}}, "dielectric_response": {"method": "Perturbation theory in r²SCAN+rVV10 by our DFT code, on one shifted k-point, with the ions' part from the harmonic modes at Γ. One soft mode can dominate that part in a cell, so these are medians over cells 1, 2, 3, 4 and 5.", "known_error": "These weren't checked against measurements, and defect levels in a quenched cell's gap can inflate them. In 99 chalcogenide cells the electronic constant was a median 6% above that of a method in VASP, and the static one 9%. In cells 1, 2, 3, 4 and 5, the program warned that the k-points may be too few for this response.", "electronic_dielectric_constant": 9.38, "static_dielectric_constant": 20.2, "mean_born_charges_e": {"Ge": 2.39, "Sb": 2.64, "Se": -1.75}}, "run_times": ["r²SCAN+rVV10 relaxation, perturbation theory with a field and Allen–Feldman sums in our DFT code, 5 runs (100 atoms): 918 to 1,104 s each on 16 vCPUs (AMD EPYC).", "r²SCAN+rVV10 relaxation, perturbation theory and Allen–Feldman sums in our DFT code (100 atoms): 1,030 s on 16 vCPUs (AMD EPYC)."]}